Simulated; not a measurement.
{"formula": "MgMnF4", "space_group": "Cmmm", "property": "relaxed structure and formation energy", "method": {"name": "r²SCAN+U (U = 1.7 eV on Mn)", "program": "dft", "known_error": "On oxides and halides with a U in our tests, it missed measured formation enthalpies by 0.03 eV per atom and volumes by 1% on average. Its competing phases and elements may have used any of our builds. Put on one zero, their energies agreed within 0.13 meV per atom in nine of ten, but about one magnetic run in fifty ended in another state."}, "notes": ["A learned potential took the relaxation's first steps, and DFT finished it. No distortion of lower symmetry was looked for, except any that an order of spins or orbitals brings, so the crystal may be unstable against one.", "The hull is built from a list of measured and predicted phases of these elements, in the same method. Most of those were relaxed by a learned potential and then loosely by DFT, which in a few left the potential's cell as it was.", "The energies of the metals with a U, and of O₂, F₂ and Cl₂, each have a shift that is fitted to measured formation enthalpies.", "In our tests on fluorides of Cr and Co, the method favoured the metal's higher valence by about 0.2 eV per metal atom, which bears on the energy above the hull.", "A label such as F1 counts that element's sites, in the structure's order.", "The formation energy is relative to hcp Mg, Mn's fitted energy and F₂'s fitted energy.", "In our tests on five chlorides and bromides, the gap in r²SCAN with a U was up to 1.5 eV too narrow. We have tested no fluoride, whose gap may be several eV too narrow.", "r²SCAN+U can choose the wrong magnetic order, or give one to a crystal that really has none."], "caution": "Some of these results are doubtful; see the notes after them.", "structure": {"cell": {"a": 6.771, "b": 6.739, "c": 3.164}, "sites": [["Mg", "2a", 0, 0, 0], ["Mn", "2c", 0.5, 0, 0.5], ["F", "4h", 0.1871, 0, 0.5], ["F", "4i", 0, 0.2924, 0]], "relaxed_in": "r²SCAN+U (U = 1.7 eV on Mn)", "before_relaxation": {"source": "a calculated one from the Open Quantum Materials Database", "space_group": "Cmmm", "cell": {"a": 6.56, "b": 6.59, "c": 3.102}, "sites": [["Mg", "2a", 0, 0, 0], ["Mn", "2c", 0.5, 0, 0.5], ["F", "4h", 0.1884, 0, 0.5], ["F", "4i", 0, 0.2904, 0]]}}, "values": {"formation_energy_eV_per_atom": -3.388, "energy_above_hull_meV_per_atom": 13, "band_gap_eV": 3.89, "gap_is_direct": false, "least_direct_gap_eV": 3.93, "density_g_per_cm3": 3.57, "volume_Å3_per_atom": 12.03, "magnetic_order": "ferromagnetic", "kind_of_order_is_decided_in_this_method": false, "net_moment_μB_per_formula_unit": 5.0, "dimensions_of_bonding": 3, "is_polar": false, "nearest_neighbours_Å": {"Mg–F": 1.97, "Mn–F": 2.11}, "neighbours": {"Mg": "6 F (2 at 1.97 and 4 at 2.03 Å) [MgF₆ octahedron, angles 77 to 103°]", "Mn": "6 F (4 at 2.11 and 2 at 2.12 Å) [MnF₆ octahedron, angles 83 to 97°]", "F1": "2 Mg at 2.03 Å and 1 Mn at 2.12 Å", "F2": "1 Mg at 1.97 Å and 2 Mn at 2.11 Å"}, "shortest_distances_of_other_pairs_Å": {"Mg–Mg": 3.16, "Mn–Mn": 3.16, "Mg–Mn": 3.72}, "lowest_mixture_of_other_formulas": [{"formula": "MgF2", "space_group": "P4_2/mnm", "share_of_atoms": 0.5, "formation_energy_eV_per_atom": -3.849, "structure_is_from": "the Materials Project"}, {"formula": "MnF2", "space_group": "P4_2/mnm", "share_of_atoms": 0.5, "formation_energy_eV_per_atom": -2.953, "structure_is_from": "the Materials Project"}], "energy_above_that_mixture_meV_per_atom": 13}, "notes_on_the_results": {"notes": ["Another state ties with parallel spins, which are shown by convention.", "Through its 6 F, Mg shares edges with 2 Mg, and corners with 8 Mn. Through its 6 F, Mn shares edges with 2 Mn, and corners with 8 Mg.", "Another structure of this formula, one from Alexandria in space group P2_1/c, lies 7 meV per atom below the crystal. That structure has a formation energy of −3.395 eV per atom and 12.0 Å³ per atom, and is listed with 12 atoms in its primitive cell. On its own mesh of k-points, that structure's gap is 4.4 eV in r²SCAN+U (a full calculation may find another magnetic order, and a gap that differs by about 1 eV).", "The magnetic order is undecided, since the lowest states are too close to rank with confidence.", "The gap depends on the order: in r²SCAN+U and on the same k-points, another state, with opposed spins and no net moment, has a gap that is 0.32 eV wider.", "Occupations of the d shells' natural orbitals, out of 1 for each spin, with U = 1.7 eV on Mn: Mn, majority 1.00 × 5 and minority 0.07 × 2, 0.02 × 3.", "The band gap is indirect, from a point near k = (0.55, 0.22, 0.5) to Γ. Both edges of the gap belong to the majority spin. The least direct gap within one spin lies at Γ. Here k is in the reciprocal axes of the conventional cell."]}, "run_times": {"relaxation_and_ground_state": ["The learned potential PET-OMat, first guess at the structure, which DFT may not use (6 atoms): 10 s on 4 vCPUs (Intel Xeon).", "r²SCAN+U single point, 13 runs (spin-polarised): from 7 s (6 atoms, 128 k-points) to 15 s (24 atoms, 32 k-points, light settings) on 4 vCPUs (AMD EPYC), summing to 2.3 min.", "r²SCAN+U single point (12 atoms, 256 k-points, spin-polarised): 9 s on 16 vCPUs (AMD EPYC).", "r²SCAN+U relaxation (6 atoms, 128 k-points, spin-polarised, 5 steps): 12 s on 4 vCPUs (AMD EPYC).", "r²SCAN+U single point with band energies, 2 runs (6 atoms, 512 k-points, spin-polarised): 12 s (bands at 11 k-points) and 17 s (bands at 141 k-points) on 4 vCPUs (AMD EPYC).", "Together these used 15 vCPU-minutes."]}}